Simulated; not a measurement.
{"formula": "LaNi4Cu", "space_group": "Cmmm", "property": "Bader charges", "method": {"name": "r²SCAN, with Bader's analysis of the density", "program": "our DFT code", "known_error": "In our tests on over 100 crystals, our DFT code's and VASP's mean charges of an element differed by 0.01 e in the median, and by about 0.3 e at most, in perchlorates, where our DFT code's match a calculation with all the electrons."}, "notes": ["A Bader charge is not an oxidation state: in a salt it's usually smaller, and in an alloy it also counts how the atoms share the space.", "Our own script averages the atoms' charges, and gives any maximum of the density on a bond between two like atoms of a non-metal or metalloid to those atoms.", "Electrons between the atoms, as in an electride, count as an atom's unless the density has a maximum there."], "caution": "The crystal's structure or ground state is in some doubt; see the notes after the results.", "values": {"mean_charges_e": {"La": 1.44, "Ni": -0.31, "Cu": -0.22}, "mean_basin_volumes_Å3": {"La": 19.4, "Ni": 13.0, "Cu": 13.6}}, "structure": {"cell": {"a": 4.925, "b": 8.687, "c": 3.98}, "sites": [["La", "2a", 0, 0, 0], ["Ni", "4f", 0.25, 0.25, 0.5], ["Ni", "4i", 0, 0.3229, 0], ["Cu", "2c", 0.5, 0, 0.5]], "relaxed_in": "r²SCAN", "starting_structure": "a guess, made by putting other elements into another crystal's structure, and relaxing or resizing it with learned potentials"}, "ground_state": {"method": "r²SCAN", "program": "our DFT code", "energy_above_hull_meV_per_atom": 11, "magnetic_order": "ferromagnetic", "kind_of_order_is_decided_in_this_method": false}, "notes_on_the_results": {"notes": ["The remaining notes are on the crystal's structure and ground state.", "Another structure of this formula, one from the Materials Project in space group P-6m2, lies 9 meV per atom below the crystal.", "The magnetic order is undecided, since the lowest states are too close to rank with confidence. DFT often gives a metal weak moments that the real one lacks, so this one's may not be real."]}, "run_times": {"this_property": ["Our DFT code, r²SCAN single point with Bader charges (6 atoms, 1,100 k-points, spin-polarised): 2.8 min on 4 vCPUs (AMD EPYC)."]}}